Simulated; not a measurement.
{"material": "amorphous B₅₅Mg₂₉Ca₁₆ oxide", "family": "silicate glasses and oxynitrides", "design": {"base": "B", "second": "Mg", "second_percent": 29, "third": "Ca", "third_percent": 16, "fourth": null, "fourth_percent": 0, "nitrogen": 0}, "nominal_atomic_percent": {"B": 24.18, "Ca": 7.03, "Mg": 12.75, "O": 56.04}, "method": "One cell of this glass, which learned potentials quenched from the melt and DFT then relaxed. One cell's values scatter about the glass's. Springs kept the hot anions from pairing. So fast a quench leaves more disorder than a real glass has, and the composition may really crystallise or unmix. VASP then calculated the cells in r²SCAN+rVV10 at one k-point, without spin. A cell counts as relaxed if no force is over 0.15 eV/Å. A learned potential proposes how the ions follow a strain or a field, and directions in which it slides are pinned. That can leave one cell's modulus a fifth too high. The moduli are Voigt's averages, an upper bound. Neighbours are counted within 1.32 times the cation's usual distance to its three nearest anions, and their means are over the cations. The mean bond length averages each kind of bond's median. The formation energy is from the elements' crystals and molecules, whose runs had their own cutoff and k-meshes, with no correction. The electrons' responses are plain r²SCAN's. The spectrum is of independent electrons on a finer mesh, with the empty bands raised by HSE06's shift. Tauc's line is fitted where α is 30,000 to 200,000 per cm, and no gap is given where it ends well below the cells' lowest transitions. The index is at 633 nm, from ε∞ in a finite field, with that spectrum's dispersion.", "check_against_measurements": {"summary": "Against measurements on dense films and bulk glasses of oxides and oxynitrides, this method's mean error, and its root-mean-square error in a change, were: density 1% low and 5% (45 cases); Young's modulus 18% low and 21% (29 cases); index 1% high and 3% (34 cases); dielectric constant κ 3% low and 37% (76 cases); Tauc gap 13% low and 23% (31 cases, and 1 with no value). Over amorphous materials of all sorts, they were 1% high and 2% for 50 bond lengths, and 1% high and 13% for 53 coordination numbers. No formation energy or thermal conductivity was compared.", "properties": {"density": {"bar": "met", "least_change_taken_as_resolved": "12%"}, "Young's modulus": {"bar": "missed, with an error in a change of 21% (23% among films), against a bar of 11% and 64% for predicting no change", "least_change_taken_as_resolved": "26%"}, "refractive index": {"bar": "missed, with an error in a change of 4.1% among films, against a bar of 3.5% and 19% for predicting no change", "least_change_taken_as_resolved": "7%"}, "dielectric constant κ": {"bar": "missed, with an error in a change of 37% (45% among films), against a bar of 15% and 90% for predicting no change", "least_change_taken_as_resolved": "57%"}, "Tauc gap": {"bar": "missed, with an error in a change of 23%, against a bar of 9% and 39% for predicting no change", "least_change_taken_as_resolved": "26%"}, "mean bond length": {"bar": "missed, with an error in a change of 2.7% among films, against a bar of 2% and 22% for predicting no change", "least_change_taken_as_resolved": "4%"}, "mean coordination number": {"bar": "missed, with an error in a change of 13% (15% among films), against a bar of 10% and 69% for predicting no change", "least_change_taken_as_resolved": "17%"}}}, "atoms_in_the_cell": {"B": 24, "Ca": 7, "Mg": 13, "O": 56}, "density_g_per_cm3": 2.673, "youngs_modulus_gpa": 77.382, "mean_coordination": 4.341, "mean_bond_length_angstrom": 1.871, "formation_energy_ev_per_atom": -2.823, "static_dielectric_constant": 7.554, "refractive_index": 1.617, "tauc_gap_ev": 6.687, "bulk_modulus_gpa": 62.852, "shear_modulus_gpa": 29.882, "electronic_dielectric_constant": 2.579, "hse06_gap_between_levels_at_gamma_ev": 6.234, "failures": [], "structure_from_the_learned_potential": {"cubic_cell_side_angstrom": 10.335, "positions_angstrom": {"B": [[7.793, 4.225, 3.46], [1.151, 7.506, 7.625], [7.417, 7.995, 5.68], [8.652, 7.389, 7.682], [3.491, 1.24, 1.753], [5.994, 5.732, 0.145], [4.89, 1.241, 6.535], [4.399, 7.414, 9.201], [8.404, 2.078, 1.921], [0.409, 7.738, 2.669], [8.828, 0.484, 3.832], [3.9, 3.772, 3.873], [7.776, 1.872, 9.757], [10.007, 5.333, 7.81], [0.171, 3.501, 6.395], [9.219, 8.395, 1.132], [2.189, 8.74, 9.443], [4.667, 5.229, 7.926], [1.226, 3.83, 9.401], [5.629, 4.852, 3.634], [5.358, 8.23, 6.972], [1.752, 4.974, 3.451], [0.545, 1.003, 6.528], [2.688, 8.492, 3.233]], "Ca": [[2.776, 5.914, 6.171], [8.042, 1.161, 7.045], [6.146, 1.309, 3.984], [3.605, 6.258, 1.414], [9.627, 4.945, 0.985], [6.874, 9.016, 9.805], [9.951, 5.832, 4.807]], "Mg": [[0.494, 9.242, 5.139], [2.977, 0.96, 4.19], [5.456, 3.008, 1.086], [2.756, 2.762, 6.732], [5.638, 3.967, 6.11], [7.549, 4.721, 8.73], [5.095, 7.257, 4.245], [7.486, 6.934, 2.64], [1.325, 3.067, 1.925], [0.173, 0.512, 1.904], [10.043, 9.741, 9.017], [3.147, 9.445, 6.155], [3.004, 1.403, 9.253]], "O": [[9.738, 2.362, 1.49], [1.896, 6.07, 4.195], [8.838, 6.116, 8.207], [8.271, 0.744, 2.542], [4.54, 5.024, 4.645], [5.747, 5.979, 2.806], [0.65, 6.277, 7.227], [6.836, 4.478, 4.474], [3.913, 6.258, 8.48], [7.34, 5.552, 0.19], [8.12, 0.594, 9.375], [6.002, 2.045, 6.299], [10.109, 2.181, 6.499], [1.952, 10.055, 9.388], [1.72, 8.203, 6.624], [10.193, 10.265, 7.012], [5.441, 7.049, 10.221], [9.934, 9.444, 0.662], [8.478, 5.288, 3.01], [3.309, 8.086, 9.928], [7.031, 7.734, 4.436], [5.131, 3.576, 3.023], [4.071, 1.392, 7.616], [1.351, 3.929, 5.983], [6.614, 8.657, 6.612], [7.72, 2.83, 8.809], [10.183, 0.305, 3.858], [8.599, 8.432, 8.485], [8.017, 0.404, 4.897], [1.794, 2.848, 8.648], [4.342, 0.825, 2.707], [6.018, 5.262, 7.685], [2.859, 4.244, 2.949], [3.577, 2.77, 4.763], [4.456, 7.75, 6.075], [10.161, 7.868, 3.865], [1.529, 4.135, 0.354], [9.517, 4.433, 6.727], [3.89, 7.977, 2.971], [7.822, 2.961, 2.986], [0.556, 4.521, 3.021], [2.378, 9.337, 4.268], [1.818, 0.92, 6.059], [1.126, 7.915, 8.937], [3.959, 1.763, 0.567], [8.582, 7.459, 6.256], [1.678, 8.122, 2.311], [7.372, 2.18, 0.765], [5.048, 8.422, 8.305], [7.887, 8.312, 1.311], [5.079, 4.743, 0.289], [0.111, 4.609, 8.959], [2.107, 1.271, 2.101], [3.971, 4.27, 7.256], [4.576, 0.304, 5.57], [9.964, 7.244, 1.589]]}}, "structure_relaxed_by_dft": {"cubic_cell_side_angstrom": 10.286, "positions_angstrom": {"B": [[7.775, 4.201, 3.474], [1.14, 7.46, 7.61], [7.404, 8.003, 5.647], [8.607, 7.392, 7.654], [3.495, 1.209, 1.739], [5.964, 5.71, 0.158], [4.88, 1.225, 6.499], [4.365, 7.397, 9.17], [8.377, 2.065, 1.925], [0.409, 7.677, 2.625], [8.791, 0.448, 3.818], [3.887, 3.743, 3.852], [7.756, 1.887, 9.714], [9.936, 5.307, 7.766], [0.147, 3.483, 6.343], [9.161, 8.351, 1.108], [2.151, 8.702, 9.434], [4.632, 5.208, 7.903], [1.217, 3.815, 9.346], [5.613, 4.817, 3.613], [5.332, 8.199, 6.939], [1.753, 4.97, 3.434], [0.538, 0.987, 6.485], [2.688, 8.435, 3.203]], "Ca": [[2.767, 5.898, 6.151], [7.998, 1.134, 7.007], [6.119, 1.293, 3.958], [3.566, 6.231, 1.389], [9.556, 4.915, 0.973], [6.795, 9.027, 9.782], [9.905, 5.815, 4.794]], "Mg": [[0.477, 9.162, 5.12], [2.948, 0.933, 4.157], [5.438, 3.003, 1.057], [2.738, 2.746, 6.687], [5.63, 3.961, 6.096], [7.502, 4.717, 8.69], [5.083, 7.211, 4.217], [7.462, 6.914, 2.626], [1.331, 3.067, 1.914], [0.202, 0.507, 1.901], [9.971, 9.72, 8.985], [3.136, 9.387, 6.126], [2.983, 1.389, 9.203]], "O": [[9.718, 2.351, 1.488], [1.901, 6.065, 4.181], [8.779, 6.109, 8.162], [8.232, 0.723, 2.528], [4.516, 4.987, 4.624], [5.731, 5.94, 2.783], [0.643, 6.235, 7.19], [6.811, 4.449, 4.482], [3.871, 6.241, 8.448], [7.31, 5.508, 0.212], [8.118, 0.613, 9.341], [5.988, 2.038, 6.257], [10.043, 2.16, 6.451], [1.907, 10.018, 9.366], [1.719, 8.161, 6.615], [10.139, 10.197, 6.972], [5.419, 7.029, 10.183], [9.896, 9.401, 0.671], [8.438, 5.269, 3.009], [3.278, 8.056, 9.915], [7.005, 7.71, 4.41], [5.124, 3.536, 3.001], [4.064, 1.373, 7.586], [1.331, 3.917, 5.934], [6.592, 8.634, 6.597], [7.665, 2.833, 8.757], [10.151, 0.294, 3.848], [8.534, 8.42, 8.474], [7.973, 0.339, 4.878], [1.78, 2.828, 8.593], [4.335, 0.772, 2.693], [5.984, 5.267, 7.651], [2.854, 4.229, 2.922], [3.552, 2.735, 4.732], [4.443, 7.704, 6.036], [10.102, 7.819, 3.818], [1.543, 4.141, 0.342], [9.435, 4.411, 6.675], [3.898, 7.94, 2.934], [7.826, 2.931, 3.019], [0.555, 4.527, 2.995], [2.361, 9.266, 4.246], [1.818, 0.911, 6.027], [1.102, 7.857, 8.924], [3.965, 1.74, 0.554], [8.586, 7.488, 6.222], [1.684, 8.048, 2.272], [7.353, 2.206, 0.776], [4.998, 8.409, 8.269], [7.83, 8.279, 1.291], [5.036, 4.724, 0.272], [0.08, 4.572, 8.913], [2.108, 1.268, 2.091], [3.947, 4.243, 7.225], [4.563, 0.287, 5.533], [9.903, 7.185, 1.551]]}}, "run_times": ["melt and quench on the learned potential PET-MAD-S 1.6 (with VASP's single points, to correct its pressure), 6 runs (98 to 100 atoms): 5,791 to 6,666 s each on 4 vCPUs (AMD EPYC).", "r²SCAN+rVV10 relaxation in VASP, 6 runs (98 to 100 atoms): 277 to 809 s each on 16 vCPUs (AMD EPYC).", "r²SCAN response to a field in VASP, 4 runs (98 to 100 atoms): 579 to 1,231 s each on 16 vCPUs (AMD EPYC, Intel Xeon).", "r²SCAN+rVV10 force constants in VASP, 4 runs (98 to 100 atoms): 622 to 729 s each on 16 vCPUs (AMD EPYC).", "r²SCAN+rVV10 elastic constants in VASP, 6 runs (98 to 100 atoms): 655 to 1,081 s each on 16 vCPUs (AMD EPYC).", "HSE06 levels in VASP, 4 runs (98 to 100 atoms): 110 to 197 s each on 16 vCPUs (AMD EPYC, Intel Xeon).", "r²SCAN optical spectrum in VASP, 4 runs (98 to 100 atoms): 312 to 647 s each on 16 vCPUs (AMD EPYC, Intel Xeon)."]}